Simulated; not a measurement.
{"formula": "CuCoGaO4", "space_group": "Imma", "property": "altermagnetism and spin splitting", "method": {"name": "r²SCAN+U (U = 3 eV on Cu and 2.3 eV on Co)", "program": "dft", "known_error": "Its classing of a given order agreed with a second analysis for all 137 antiferromagnets in our tests, so it is as sure as the calculated order and structure."}, "notes": ["These values belong to the calculated collinear order, which may well not be the real one, and another order would have others.", "The remaining notes are on the crystal's structure and ground state.", "In our tests on ten oxides and oxychlorides of divalent Cu, the gap in r²SCAN with a U missed measured ones by 0.4 eV on average, and was from 1.0 too narrow to 0.4 too wide.", "r²SCAN+U can choose the wrong magnetic order, or give one to a crystal that really has none.", "Where Cu is beyond divalent, the gap and the moments can be false: r²SCAN with a U gave both to LaCuO₃, whose films are paramagnetic metals (Wang et al., arXiv:2504.07369, 2025)."], "values": {"is_altermagnet": false, "largest_spin_moment_within_a_sphere_μB": 2.48, "best_other_order_less_best_altermagnet_meV_per_magnetic_atom": -46}, "structure": {"cell": {"a": 5.87, "b": 5.873, "c": 8.319}, "sites": [["Cu", "4c", 0.25, 0.25, 0.25], ["Co", "4e", 0, 0.25, 0.6248], ["Ga", "4a", 0, 0, 0], ["O", "8h", 0, 0.0193, 0.2378], ["O", "8i", 0.2257, 0.25, 0.0097]], "relaxed_in": "r²SCAN+U (U = 3 eV on Cu and 2.3 eV on Co)", "starting_structure": "a calculated one from the Alexandria database"}, "ground_state": {"method": "r²SCAN+U", "program": "dft", "energy_above_hull_meV_per_atom": 61, "magnetic_order": "antiferromagnetic"}, "notes_on_the_results": {"notes": ["In the calculated order, spins are parallel out to 2.93 Å, and opposed in 2/3 of the Co–Cu pairs at 3.44 Å and in half of the Co–Co pairs at 3.60 Å. The real crystal's pattern can be another.", "It isn't an altermagnet, since a translation takes one spin's atoms to the other's, which makes the two spins' bands the same at every k-point. Of the orders that were searched, the best altermagnet lies 46 meV per Cu or Co atom higher. That compares the best order of each sort on the structure and k-points of the search's rougher runs, and so leaves out what each gains by relaxing."]}}